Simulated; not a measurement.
{"material": "amorphous SiO₂/largely crystalline HfO₂ with an oxide layer of 50% Sr and 50% V", "family": "dipole layers between amorphous silica and largely crystalline hafnia", "design": {"dopant": "V", "codopant": "Sr", "share": 50}, "added_cations_1e14_per_cm2": {"Sr": 3.63, "V": 3.63}, "method": "Learned potentials made this structure. NEP89 quenched the two films, and PET-MAD relaxed them, and then, with every mass set to 25 u, melted the middle of the stack at 5000 K, held it at 3200 K for 4.5 ps, cooled it to 1400 K in 9 ps and then to 100 K, and relaxed it. r²SCAN at 500 eV (PAW, Γ point, dipole correction) then relaxed it for up to 12 steps, towards 0.12 eV/Å. Atoms tagged 0 stayed where the potentials put them, and those tagged 2 moved as one body. The undoped stacks' and crystalline oxides' values were calculated beforehand in the DFT code, with the same PAW files. A threshold shift is the vacuum step of a blank, which is the same stack with a layer of HfO₂, less this stack's.", "check_against_measurements": "This method missed its check: for six elements, differences between mean shifts were 0.32 V off, where 0.25 was allowed and predicting no change gives 0.44. That supports a large change's direction, and not its size. The other quantities are unchecked. Measured with Sr alone, in other stacks: the most negative of five caps of unknown dose (Kirsch et al., Applied Physics Letters, 2008), whose shifts were 0.25 to 0.6 V in size (Sivasubramani et al., VLSI Symposium 2007). No measured shift was compared for V.", "limits": "There is no silicon channel, gate metal or fixed charge, and the layer was put at the interface by hand. The potentials have no explicit long-range electrostatics. PET-MAD's energies favour large dipoles more than r²SCAN's do, so it probably exaggerates differences between layers. The slab's free faces can set its gap. The melt's height is fixed by an assumed volume for each oxide, which the added thickness mostly repeats.", "note": "This is one small glass. Its step scatters from glass to glass by 0.6 to 1.2 V, depending on the layer, so only the mean of many is a prediction. A state's shares are as the DFT code divides it among the atoms, and another division would give other shares.", "zero_of_the_shifts": "The blank only adds HfO₂ to HfO₂, which should shift nothing, yet its vacuum step lies 0.26 ± 0.05 V from that of the stack with no layer, for an unknown cause. So the zero of these shifts is unsure by about that much, and those from the blank were mostly more negative than the measured ones.", "threshold_shift_of_all_cells_V": {"mean": -0.648, "standard_error": 0.08, "cells": 126, "mean_from_the_stack_with_no_layer": -0.387}, "r2SCAN": {"vacuum_step_hafnia_less_silica_eV": -1.618, "slab_gap_eV": 1.309, "highest_filled_state_shares": {"O": 0.95, "Si": 0.02, "Hf": 0.0, "Sr": 0.03, "V": 0.0}, "lowest_empty_state_shares": {"O": 0.27, "Si": 0.0, "Hf": 0.03, "Sr": 0.0, "V": 0.7}, "threshold_shift_V": 0.196, "largest_force_left_eV_per_angstrom": 0.469, "dopants": {"Sr": {"effective_coordination_number": 4.64, "oxygen_bond_angstrom": 2.503, "share_of_its_oxygens_on_Si": 0.38, "share_of_its_oxygens_on_Hf": 0.25}, "V": {"effective_coordination_number": 3.65, "oxygen_bond_angstrom": 1.704, "share_of_its_oxygens_on_Si": 0.25, "share_of_its_oxygens_on_Hf": 0.38}}, "Si_O_Si_bridges": 44, "oxygens_on_one_Si": 8, "O_O_bonds": 0}, "structure_from_the_learned_potentials": {"cell_angstrom": [10.5, 10.5, 30.0], "elements": "O O Si O O O O O O Si Si O Si Si Si O O O Si O O O Si O O O Si Si O O Si O O O Si O Si O O Si O O O O O Si O Si O Si Si O O Si Si Si O O O O O Si O O O O Si Si O O O O Hf Hf O Hf O O Hf O Hf O O Hf Hf O Hf O Hf O O O O O O Hf O O O O O Hf O Hf O O Hf Hf O O Hf O O O O O O O O O Hf O O O O Hf O O Hf Hf Hf O O Hf O Hf Hf O O O O O Hf O O O O O O Sr O O Sr Sr Sr O O V O O O V O V O V", "tags": "1000010001111101010001000001111010010001110111011001110010010001001010101112121211112221212222111111221111212121222121221211221211112222222211221111111111111111111111", "positions_angstrom": [[5.24, 4.306, 10.4], [2.27, 1.735, 8.638], [4.449, 5.534, 6.44], [8.019, 7.15, 5.448], [8.524, 3.012, 6.672], [9.736, 4.778, 11.352], [5.318, 6.712, 5.699], [0.569, 9.319, 8.888], [6.514, 10.289, 7.938], [2.755, 0.719, 9.837], [0.272, 5.66, 12.264], [5.667, 8.664, 9.871], [7.554, 1.934, 14.986], [0.35, 0.926, 11.814], [6.81, 8.898, 8.755], [7.931, 2.134, 13.414], [5.598, 1.404, 6.075], [8.318, 8.992, 9.412], [6.651, 0.181, 6.34], [6.735, 7.722, 7.645], [9.37, 0.597, 8.091], [4.069, 0.441, 13.247], [8.494, 4.187, 7.785], [1.124, 5.967, 8.563], [9.398, 8.479, 7.139], [2.342, 7.92, 7.417], [1.857, 1.486, 7.05], [9.501, 3.388, 10.472], [4.133, 1.136, 10.557], [1.448, 4.738, 12.918], [7.143, 2.908, 12.247], [7.057, 4.287, 8.485], [4.071, 5.133, 12.572], [2.818, 5.676, 6.346], [5.484, 4.293, 8.83], [0.667, 1.298, 13.325], [4.62, 2.615, 6.573], [8.17, 0.663, 5.903], [8.886, 5.684, 7.369], [4.661, 7.723, 10.749], [10.091, 6.538, 13.448], [5.792, 6.659, 11.324], [1.88, 10.378, 6.818], [4.575, 8.617, 14.99], [0.057, 2.307, 10.926], [1.983, 6.112, 10.006], [4.791, 5.529, 8.036], [2.761, 4.261, 12.102], [2.429, 4.629, 10.527], [1.972, 9.331, 8.052], [1.638, 6.504, 7.097], [7.988, 2.907, 10.873], [9.71, 10.326, 11.639], [5.484, 5.135, 11.774], [9.27, 1.555, 6.768], [6.573, 7.714, 6.026], [0.957, 6.681, 11.15], [0.367, 1.914, 6.491], [4.869, 4.063, 5.84], [5.742, 2.147, 12.17], [4.868, 2.918, 8.174], [9.285, 6.987, 6.486], [3.149, 9.836, 9.043], [6.73, 4.482, 12.562], [9.59, 3.572, 8.813], [6.321, 9.27, 5.553], [4.248, 1.594, 12.1], [9.541, 9.507, 8.395], [1.716, 0.435, 11.008], [3.066, 2.214, 6.253], [3.361, 7.037, 10.017], [0.346, 6.641, 6.095], [4.937, 4.607, 20.447], [8.407, 4.464, 20.46], [3.068, 8.597, 20.134], [3.126, 0.759, 23.015], [6.673, 0.511, 20.858], [8.376, 9.851, 22.536], [4.88, 9.518, 20.16], [6.624, 7.446, 24.55], [10.164, 1.859, 19.191], [5.921, 1.578, 15.279], [8.373, 3.21, 18.715], [6.593, 1.899, 19.327], [10.125, 6.007, 23.026], [3.122, 4.633, 24.5], [8.379, 3.342, 24.123], [0.274, 2.672, 17.287], [4.877, 8.594, 24.12], [6.665, 5.837, 20.864], [1.377, 7.123, 22.734], [4.874, 1.878, 22.73], [4.876, 7.125, 22.732], [3.124, 9.883, 24.483], [10.49, 7.545, 16.847], [8.357, 9.68, 20.315], [8.357, 0.743, 15.666], [3.127, 0.574, 20.812], [10.063, 3.262, 20.632], [1.305, 0.441, 18.788], [10.124, 7.445, 24.549], [3.126, 6.006, 23.026], [1.75, 2.945, 19.481], [1.253, 4.599, 20.462], [6.631, 8.5, 20.563], [10.122, 0.503, 20.856], [6.625, 6.009, 23.023], [3.148, 1.59, 18.965], [10.13, 2.192, 24.543], [1.84, 4.804, 16.168], [8.376, 8.597, 24.121], [5.034, 5.675, 18.814], [8.381, 4.601, 22.543], [1.38, 1.877, 22.724], [1.371, 9.849, 22.536], [8.376, 0.689, 18.943], [6.628, 9.889, 24.492], [5.273, 8.414, 18.369], [4.881, 9.85, 22.537], [10.13, 4.635, 24.501], [1.483, 9.706, 20.429], [3.126, 2.189, 24.55], [6.728, 3.321, 20.702], [10.096, 5.847, 20.863], [4.871, 4.599, 22.544], [4.875, 3.342, 24.125], [6.734, 6.298, 16.912], [6.626, 4.636, 24.494], [7.695, 4.558, 17.119], [6.554, 7.051, 19.021], [9.9, 7.115, 18.695], [3.072, 5.406, 20.875], [8.374, 7.126, 22.732], [10.128, 0.758, 23.017], [6.626, 2.195, 24.546], [1.376, 8.593, 24.121], [6.626, 0.76, 23.018], [3.128, 7.443, 24.552], [10.125, 9.887, 24.491], [8.377, 1.877, 22.73], [10.342, 8.526, 20.041], [5.026, 0.534, 18.801], [1.378, 3.342, 24.122], [1.376, 4.598, 22.541], [6.085, 3.088, 17.591], [9.618, 5.059, 16.493], [8.774, 8.379, 14.885], [8.246, 8.354, 18.592], [6.426, 9.427, 13.303], [0.298, 0.662, 15.392], [8.355, 5.766, 18.861], [0.791, 5.431, 18.601], [6.885, 9.293, 16.252], [4.221, 6.424, 16.587], [8.532, 8.557, 12.208], [4.656, 4.137, 15.591], [0.847, 8.715, 14.657], [10.233, 7.609, 15.051], [4.114, 8.459, 12.082], [3.519, 2.032, 16.961], [4.5, 2.85, 19.702], [4.957, 2.703, 16.292], [7.757, 3.429, 15.55], [0.579, 4.399, 17.096], [3.134, 2.734, 12.37], [4.792, 9.334, 13.475]]}, "structure_after_r2SCAN": {"cell_angstrom": [10.5, 10.5, 30.0], "elements": "O O Si O O O O O O Si Si O Si Si Si O O O Si O O O Si O O O Si Si O O Si O O O Si O Si O O Si O O O O O Si O Si O Si Si O O Si Si Si O O O O O Si O O O O Si Si O O O O Hf Hf O Hf O O Hf O Hf O O Hf Hf O Hf O Hf O O O O O O Hf O O O O O Hf O Hf O O Hf Hf O O Hf O O O O O O O O O Hf O O O O Hf O O Hf Hf Hf O O Hf O Hf Hf O O O O O Hf O O O O O O Sr O O Sr Sr Sr O O V O O O V O V O V", "tags": "1000010001111101010001000001111010010001110111011001110010010001001010101112121211112221212222111111221111212121222121221211221211112222222211221111111111111111111111", "positions_angstrom": [[5.215, 4.318, 10.396], [2.27, 1.735, 8.638], [4.449, 5.534, 6.44], [8.019, 7.15, 5.448], [8.524, 3.012, 6.672], [9.711, 4.84, 11.27], [5.318, 6.712, 5.699], [0.569, 9.319, 8.888], [6.514, 10.289, 7.938], [2.772, 0.731, 9.828], [0.222, 5.726, 12.19], [5.659, 8.7, 9.857], [7.91, 2.255, 14.896], [0.358, 0.956, 11.784], [6.81, 8.898, 8.755], [8.098, 2.32, 13.29], [5.598, 1.404, 6.075], [8.317, 8.984, 9.404], [6.651, 0.181, 6.34], [6.735, 7.722, 7.645], [9.37, 0.597, 8.091], [4.079, 0.562, 13.214], [8.494, 4.187, 7.785], [1.124, 5.967, 8.563], [9.398, 8.479, 7.139], [2.342, 7.92, 7.417], [1.857, 1.486, 7.05], [9.506, 3.419, 10.455], [4.145, 1.197, 10.534], [1.394, 4.813, 12.879], [7.165, 2.996, 12.178], [7.057, 4.287, 8.485], [4.027, 5.24, 12.52], [2.818, 5.676, 6.346], [5.484, 4.293, 8.83], [0.694, 1.224, 13.307], [4.62, 2.615, 6.573], [8.17, 0.663, 5.903], [8.886, 5.684, 7.369], [4.642, 7.76, 10.711], [9.962, 6.614, 13.302], [5.769, 6.703, 11.29], [1.88, 10.378, 6.818], [4.594, 8.827, 14.884], [0.085, 2.392, 10.978], [1.977, 6.147, 9.985], [4.791, 5.529, 8.036], [2.724, 4.341, 12.083], [2.409, 4.664, 10.505], [1.972, 9.331, 8.052], [1.638, 6.504, 7.097], [7.973, 2.965, 10.792], [9.694, 10.412, 11.492], [5.451, 5.188, 11.743], [9.27, 1.555, 6.768], [6.573, 7.714, 6.026], [0.952, 6.74, 11.106], [0.367, 1.914, 6.491], [4.869, 4.063, 5.84], [5.789, 2.182, 12.166], [4.868, 2.918, 8.174], [9.285, 6.987, 6.486], [3.149, 9.836, 9.043], [6.707, 4.548, 12.522], [9.59, 3.572, 8.813], [6.321, 9.27, 5.553], [4.272, 1.7, 12.055], [9.541, 9.507, 8.395], [1.732, 0.464, 10.991], [3.066, 2.214, 6.253], [3.355, 7.066, 9.983], [0.346, 6.641, 6.095], [5.108, 5.241, 20.065], [8.572, 5.095, 20.077], [3.246, 9.251, 19.766], [3.307, 1.413, 22.625], [6.827, 1.151, 20.482], [8.557, 10.505, 22.146], [5.075, 10.161, 19.782], [6.806, 8.1, 24.16], [10.344, 2.519, 18.834], [6.264, 1.948, 15.218], [8.56, 3.836, 18.347], [6.773, 2.526, 18.946], [10.307, 6.661, 22.636], [3.303, 5.287, 24.11], [8.56, 3.996, 23.733], [0.447, 3.446, 16.979], [5.058, 9.248, 23.73], [6.856, 6.474, 20.479], [1.558, 7.777, 22.344], [5.056, 2.531, 22.34], [5.057, 7.779, 22.342], [3.305, 10.537, 24.093], [10.69, 8.227, 16.656], [8.532, 10.315, 19.956], [8.67, 1.053, 15.596], [3.297, 1.229, 20.428], [10.236, 3.925, 20.269], [1.471, 1.073, 18.37], [10.305, 8.099, 24.159], [3.307, 6.66, 22.636], [1.917, 3.552, 19.152], [1.44, 5.227, 20.08], [6.812, 9.129, 20.225], [10.328, 1.188, 20.482], [6.806, 6.663, 22.634], [3.323, 2.23, 18.581], [10.311, 2.846, 24.153], [2.164, 5.405, 15.834], [8.557, 9.251, 23.731], [5.206, 6.322, 18.446], [8.562, 5.255, 22.154], [1.561, 2.531, 22.334], [1.552, 10.502, 22.146], [8.554, 1.335, 18.614], [6.809, 10.543, 24.102], [5.497, 9.07, 18.035], [5.062, 10.504, 22.147], [10.312, 5.289, 24.111], [1.668, 10.369, 20.046], [3.307, 2.843, 24.16], [6.896, 3.955, 20.312], [10.281, 6.513, 20.453], [5.052, 5.253, 22.154], [5.056, 3.996, 23.735], [6.94, 6.852, 16.509], [6.807, 5.29, 24.104], [7.97, 5.152, 16.723], [6.733, 7.671, 18.665], [10.088, 7.749, 18.46], [3.249, 6.049, 20.486], [8.556, 7.78, 22.342], [10.309, 1.412, 22.627], [6.807, 2.849, 24.156], [1.557, 9.246, 23.731], [6.807, 1.414, 22.628], [3.309, 8.097, 24.162], [10.306, 10.541, 24.102], [8.558, 2.53, 22.34], [10.496, 9.209, 19.761], [5.207, 1.187, 18.427], [1.56, 3.995, 23.732], [1.557, 5.251, 22.151], [6.27, 3.808, 17.247], [9.882, 5.845, 15.955], [9.039, 8.726, 14.632], [8.434, 8.958, 18.276], [6.452, 9.567, 13.207], [0.482, 0.4, 15.33], [8.55, 6.368, 18.452], [0.966, 6.036, 18.208], [7.04, 9.676, 15.903], [4.382, 6.736, 16.179], [8.543, 8.636, 12.096], [5.014, 4.541, 15.07], [1.099, 8.498, 14.308], [10.331, 7.699, 14.878], [4.11, 8.544, 12.024], [3.731, 2.683, 16.605], [4.648, 3.51, 19.308], [5.23, 3.209, 15.956], [8.19, 3.767, 15.372], [0.81, 5.091, 16.672], [3.16, 2.83, 12.359], [4.808, 9.469, 13.36]]}, "run_times": ["melt and quench of 2 cells with the learned potential PET-MAD, 64 runs (166 atoms): 2,007 to 5,670 s each on 4 vCPUs (AMD EPYC, Intel Xeon).", "r²SCAN relaxation, 128 runs (166 atoms): 115 to 1,144 s each on 16 vCPUs (AMD EPYC, Intel Xeon).", "HSE06 single point, 4 runs (166 atoms): 723 to 1,045 s each on 16 vCPUs (AMD EPYC, Intel Xeon)."]}